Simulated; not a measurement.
{"formula": "C14H20O3S", "space_group": "C2", "property": "spin–orbit splittings at the band edges", "method": {"name": "r²SCAN with spin–orbit coupling", "program": "dft", "known_error": "In our tests on 11 semiconductors with no atom heavier than tellurium, r²SCAN's split-off energies were typically 5% under the measured ones (in Carrier and Wei, arXiv:cond-mat/0403409), while its gaps are usually too narrow, and its spin splittings have had only one test against measurement (Sakano et al., arXiv:1205.3005)."}, "notes": ["The bands, and so the gap, were made self-consistent with spin–orbit coupling, with no atom moved.", "Coordinates of k are in the reciprocal axes of the conventional cell.", "The remaining notes are on the crystal's structure and ground state.", "In a crystal of molecules, the gap in r²SCAN+rVV10 was typically 35 to 45% narrower than by G₀W₀ in our tests."], "values": {"r²SCAN_gap_without_the_coupling_eV": 4.07, "r²SCAN_gap_with_the_coupling_eV": 4.07, "valence_top_at": "near k = (0.5, 0, −0.08)", "conduction_bottom_at": "zone-boundary point k = (0, 0, 0.5)", "valence_spin_splitting_meV": 0, "conduction_spin_splitting_meV": 0, "conduction_spin_splitting_coefficient_α_eV_Å": "under 0.05"}, "structure": {"cell": {"a": 16.615, "b": 9.547, "c": 8.598, "beta": 89.25}, "sites": [["C", "4c", 0.0046, 0.0024, 0.245], ["C", "4c", 0.03, 0.1357, 0.1977], ["C", "4c", 0.0533, 0.8875, 0.2085], ["C", "4c", 0.0728, 0.9831, 0.6665], ["C", "4c", 0.1012, 0.1539, 0.114], ["C", "4c", 0.1022, 0.5753, 0.9537], ["C", "4c", 0.1156, 0.5774, 0.4079], ["C", "4c", 0.1252, 0.9037, 0.1266], ["C", "4c", 0.1292, 0.3347, 0.5155], ["C", "4c", 0.138, 0.5, 0.8187], ["C", "4c", 0.148, 0.0369, 0.078], ["C", "4c", 0.1497, 0.4887, 0.5378], ["C", "4c", 0.1882, 0.6068, 0.9051], ["C", "4c", 0.2402, 0.5088, 0.5482], ["H", "4c", -0.0073, 0.2261, 0.2249], ["H", "4c", 0.0345, 0.7839, 0.2459], ["H", "4c", 0.0505, 0.5643, 0.4009], ["H", "4c", 0.0904, 0.873, 0.6623], ["H", "4c", 0.0596, 0.6577, 0.9284], ["H", "4c", 0.0676, 0.02, 0.5465], ["H", "4c", 0.0641, 0.3202, 0.5138], ["H", "4c", 0.0918, 0.5179, 0.0608], ["H", "4c", 0.1211, 1.0436, 0.7187], ["H", "4c", 0.1292, 0.6878, 0.4282], ["H", "4c", 0.1205, 0.2569, 0.0757], ["H", "4c", 0.1545, 0.2698, 0.6072], ["H", "4c", 0.1435, 0.5467, 0.2977], ["H", "4c", 0.1635, 0.8149, 0.1013], ["H", "4c", 0.1541, 0.3903, 0.8329], ["H", "4c", 0.1539, 0.2983, 0.4042], ["H", "4c", 0.2005, 0.7066, 0.8496], ["H", "4c", 0.2324, -0.019, 0.5636], ["H", "4c", 0.2335, 0.9423, 0.3625], ["H", "4c", 0.255, 0.6179, 0.5728], ["O", "4c", 0.1081, 0.5411, 0.6765], ["O", "4c", 0.2236, 0.1722, 0.8581], ["O", "4c", 0.2409, 0.4224, 0.0996], ["S", "4c", 0.2366, 0.0572, 0.9652]], "relaxed_in": "r²SCAN+rVV10", "starting_structure": "a measured one from the Crystallography Open Database"}, "ground_state": {"method": "r²SCAN+rVV10", "program": "dft", "energy_above_hull_meV_per_atom": 171, "magnetic_order": "none"}, "notes_on_the_results": {"notes": ["Without the coupling, neither edge is a threefold level that lies clear of the other bands, so no split-off energy is given.", "Spins at the valence edge: the band's two branches lie within 1 meV of each other. The edge lies 0.198 Å⁻¹ from the zone-boundary point k = (1, 0, 0), where time reversal makes them meet, and 42 meV higher than the band there. That is more than the splitting, so the edge has been moved by something else, and no linear coefficient describes it.", "Spins at the conduction edge: the band's two branches lie within 1 meV of each other. Near the zone-boundary point k = (0, 0, 0.5) they have no splitting that is linear in k, or one with a coefficient under 0.05 eV Å.", "The remaining notes are on the crystal's structure and ground state.", "Its volume ends 8% smaller than in the measured structure from which it began. The calculation leaves out thermal and zero-point expansion."]}, "run_times": {"this_property": ["r²SCAN single point, 2 runs (76 atoms): 8 s (18 k-points) and 86 s (72 k-points) on 16 vCPUs.", "r²SCAN single point with band energies, 3 runs (76 atoms, 18 k-points): from 32 s (bands at 15 k-points) to 86 s (bands at 60 k-points) on 16 vCPUs, summing to 2.6 min.", "r²SCAN+SOC single point with band energies (76 atoms, 18 k-points, with a search for the band edges over many further k-points): 1.8 min on 16 vCPUs (AMD EPYC).", "Together these used 96 vCPU-minutes."]}}